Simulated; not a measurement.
{"formula": "TiRh3", "space_group": "Pm-3m", "property": "sound speeds, the Debye temperature, and rough estimates of the thermal conductivity", "method": {"name": "Christoffel's equation for sound, starting from the crystal as relaxed in r²SCAN+rVV10", "program": "dft", "run_in": "r²SCAN+rVV10", "by_quantity": ["Debye temperature, longitudinal speed of sound, transverse speed of sound: r²SCAN+rVV10, from the elastic constants"], "in_general": "The elastic constants, from strained cells in the ground state's own method, give the speeds and the Debye temperature. Cahill's model gives the conductivity of a glass, and Slack's formula a rough one for the crystal, with no scattering calculated and the anharmonicity guessed from Poisson's ratio. In our test on 51 measured crystals, with r²SCAN's elastic constants, Slack's was typically off by a factor of 2.6, either way. The ground state's own program gives the stresses. Our own scripts fit the elastic constants to them, and apply the published formulas."}, "structure": {"cell": {"a": 3.809}, "sites": [["Ti", "1a", 0, 0, 0], ["Rh", "3c", 0, 0.5, 0.5]], "relaxed_in": "r²SCAN+rVV10", "starting_structure": "a measured one from the Crystallography Open Database"}, "values": {"longitudinal_sound_speed_of_a_polycrystal_in_km/s": 6.51, "shear_sound_speed_of_a_polycrystal_in_km/s": 3.67, "Debye_mean_of_the_sound_speeds_in_km/s": 4.05, "highest_sound_speed_in_any_direction_in_km/s": 6.91, "lowest_sound_speed_in_any_direction_in_km/s": 3.01, "acoustic_impedance_of_a_polycrystal_in_MRayl": 69.7, "Debye_temperature_from_the_elastic_constants_in_K": 502, "least_lattice_thermal_conductivity_at_300_K_by_Cahill's_model_in_W/(m_K)": 1.12, "lattice_thermal_conductivity_at_300_K_by_Slack's_formula_in_W/(m_K)": null}, "notes_on_the_results": {"notes": ["Sound, from the elastic constants by the DFT code's r²SCAN+rVV10: in a polycrystal 6.51 km/s lengthwise and 3.67 in shear, from a bulk modulus of 261 GPa, a shear modulus of 144 GPa and a density of 10.72 g/cm³. Its acoustic impedance is 69.7 MRayl.", "The three waves' speeds in km/s are 6.04, 4.18 and 4.18 along a. Over all directions they range from 3.01 to 6.91.", "Debye temperature: 502 K, from a mean speed of 4.05 km/s, which is over the single crystal's directions and weights the slowest waves most.", "Cahill's model gives 1.12 W/(m K) at 300 K for the conductivity that its lattice would have as a glass, which is roughly the least that it could have.", "In r²SCAN+rVV10 it is a metal, whose electrons carry and scatter heat, so Slack's estimate is left out."]}, "run_times": {"this_calculation": ["r²SCAN+rVV10 relaxation in a fixed cell for the elastic constants, 2 runs (4 atoms, 19×19×19 k-mesh, 1 step): 32 to 33 s each on 16 vCPUs (Intel Xeon)."]}}